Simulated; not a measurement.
{"formula": "C2H8Cl3MnN", "space_group": "P2_1/c", "property": "relaxed structure and formation energy", "method": {"name": "r²SCAN+rVV10", "program": "dft", "known_error": "On molecular and organic crystals with hydrogen in our tests, none with a Hubbard U, it put 14 formation energies 0.1 eV per atom below their measured enthalpies, and made volumes 5% too small, on average. Its competing phases and elements may have used one too. Put on one zero, their energies agreed within 0.13 meV per atom in nine of ten, but about one magnetic run in fifty ended in another state."}, "notes": ["The hull is built from a list of measured and predicted phases of these elements, in the same method. Most of those were relaxed by a learned potential and then loosely by DFT, which in a few left the potential's cell as it was.", "In our tests the cohesive energies of 22 transition metals missed by 0.4 eV per atom on average, and a compound carries its elements' errors in proportion.", "The formation energy leaves out zero-point energy, which matters with so much hydrogen, and in our tests those of compounds rich in N–H bonds lay 0.06 to 0.19 eV per atom below their measured enthalpies.", "An organic compound can lie far above the hull and still keep, since its bonds change only over high barriers.", "The groups are judged by their atoms' distances, and leave out bonds to metals.", "A label such as H1 counts that element's sites, in the structure's order.", "The formation energy is relative to N₂ molecules, H₂ molecules, antiferromagnetic δ-Mn (lower in r²SCAN+rVV10 than its usual form), graphite and Cl₂ molecules.", "Our list of phases has no other structure of this formula, so none was compared.", "Without a U, the gap in r²SCAN+rVV10 of a compound with moments on an open d shell can be several times too narrow.", "r²SCAN+rVV10 can choose the wrong magnetic order, or give one to a crystal that really has none."], "structure": {"cell": {"a": 8.592, "b": 13.032, "c": 6.342, "beta": 99.45}, "sites": [["N", "4e", 0.2304, 0.0552, 0.179], ["H", "4e", 0.1172, 0.0409, 0.4466], ["H", "4e", 0.1286, 0.0733, 0.0764], ["H", "4e", 0.191, 0.1656, 0.4051], ["H", "4e", 0.2454, 0.523, 0.6721], ["H", "4e", 0.3244, 0.0646, 0.5048], ["H", "4e", 0.3499, 0.1894, 0.1142], ["H", "4e", 0.3669, 0.0843, 0.9387], ["H", "4e", 0.4737, 0.0839, 0.2057], ["Mn", "4e", 0.1968, 0.745, 0.0215], ["C", "4e", 0.2146, 0.0837, 0.4009], ["C", "4e", 0.365, 0.1068, 0.1033], ["Cl", "4e", -0.0052, 0.6684, 0.7193], ["Cl", "4e", 0.1919, 0.6025, 0.2802], ["Cl", "4e", 0.3939, 0.6669, 0.8144]], "relaxed_in": "r²SCAN+rVV10", "before_relaxation": {"source": "a calculated one from the Materials Project", "space_group": "P2_1/c", "cell": {"a": 9.024, "b": 13.394, "c": 6.498, "beta": 100.17}, "sites": [["N", "4e", 0.2252, 0.0581, 0.1722], ["H", "4e", 0.112, 0.0418, 0.4287], ["H", "4e", 0.1294, 0.0807, 0.0692], ["H", "4e", 0.1919, 0.1625, 0.403], ["H", "4e", 0.2343, 0.5187, 0.6573], ["H", "4e", 0.3122, 0.0582, 0.4948], ["H", "4e", 0.3509, 0.1876, 0.1307], ["H", "4e", 0.3593, 0.0899, 0.9438], ["H", "4e", 0.461, 0.0786, 0.2064], ["Mn", "4e", 0.2032, 0.7456, 0.0187], ["C", "4e", 0.2092, 0.082, 0.3912], ["C", "4e", 0.3585, 0.1069, 0.1082], ["Cl", "4e", 0.0057, 0.6712, 0.7087], ["Cl", "4e", 0.2005, 0.607, 0.2757], ["Cl", "4e", 0.3876, 0.6671, 0.8105]]}}, "values": {"formation_energy_eV_per_atom": -0.647, "energy_above_hull_meV_per_atom": 57, "cohesive_energy_eV_per_atom": 3.73, "band_gap_eV": 3.6, "gap_is_direct": false, "least_direct_gap_eV": 3.64, "density_g_per_cm3": 1.97, "volume_Å3_per_atom": 11.67, "magnetic_order": "antiferromagnetic", "kind_of_order_is_decided_in_this_method": true, "net_moment_μB_per_formula_unit": 0.0, "covalent_groups_of_non_metals_per_formula_unit": {"C2H8N": 1}, "dimensions_of_bonding": 1, "is_polar": false, "nearest_neighbours_Å": {"N–H": 1.03, "H–C": 1.08, "H–Cl": 2.35, "Mn–Cl": 2.48}, "neighbours": {"N": "2 H at 1.03 Å (107° apart) and 2 C at 1.48 Å (C–N–C 113°)", "H1, H3, H5, H6, H7 and H8": "1 C at 1.08 to 1.09 Å", "H2 and H4": "1 N at 1.03 Å, facing 1 Cl at 2.35 to 2.36 Å (N–H···Cl 146 to 148°)", "Mn": "6 Cl at 2.48 to 2.57 Å [MnCl₆ octahedron, angles 82 to 98°]", "C1 and C2": "3 H at 1.08 to 1.09 Å and 1 N at 1.48 Å", "Cl1 and Cl3": "1 H at 2.35 to 2.36 Å (bonded to another atom) and 2 Mn at 2.52 to 2.57 Å (Mn–Cl–Mn 76 to 77°)", "Cl2": "2 Mn at 2.48 and 2.50 Å (79° apart)"}, "shortest_distances_of_other_pairs_Å": {"Mn–Mn": 3.17}, "lowest_mixture_of_other_formulas": [{"formula": "NH4MnCl3", "space_group": "P2_1/c", "share_of_atoms": 0.6, "formation_energy_eV_per_atom": -1.03, "structure_is_from": "Alexandria"}, {"formula": "CH4", "space_group": "I-43m", "share_of_atoms": 0.333, "formation_energy_eV_per_atom": -0.258, "structure_is_from": "the Materials Project"}, {"formula": "C", "share_of_atoms": 0.067}], "energy_above_that_mixture_meV_per_atom": 57}, "notes_on_the_results": {"notes": ["DFT reaches this structure both by itself and after a learned potential has taken the relaxation's first steps. No distortion of lower symmetry was looked for, except any that an order of spins or orbitals brings, so the crystal may be unstable against one.", "Through its 6 Cl, Mn shares faces with 2 Mn. That count leaves out N and C.", "The strongest bonds, judged by their lengths, form chains and separate C₂H₈N groups, and the shortest contact between those is H–Cl at 2.35 Å. Between atoms other than H it is N–Cl at 3.23 Å.", "The relaxed crystal is itself among the listed phases, one from the Materials Project, and the Materials Project or the COD lists a sample in its space group.", "The band gap is indirect, from Γ to the zone-boundary point k = (0, 0, 0.5). The least direct gap lies at the zone-boundary point k = (0, 0, 0.5). Here k is in the reciprocal axes of the conventional cell."]}, "run_times": {"relaxation_and_ground_state": ["The learned potential PET-OMat, first guess at the structure, which DFT may not use (60 atoms): 23 s on 4 vCPUs (AMD EPYC).", "r²SCAN+rVV10 single point, 22 runs (spin-polarised): from 12 s (60 atoms, 20 k-points, light settings) to 36 s (120 atoms, 8 k-points, light settings) on 16 vCPUs (AMD EPYC), summing to 8.4 min.", "r²SCAN+rVV10 relaxation, 5 runs (60 atoms, spin-polarised): from 17 s (20 k-points, 2 steps) to 2.4 min (60 k-points, 6 steps) on 16 vCPUs (AMD EPYC), summing to 4.9 min.", "r²SCAN+rVV10 single point with band energies, 2 runs (60 atoms, 60 k-points, spin-polarised): 2.6 min (bands at 47 k-points) and 3.3 min (bands at 69 k-points) on 16 vCPUs (AMD EPYC).", "Together these used 5.2 vCPU-hours."]}}